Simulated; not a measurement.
{"formula": "KCdPdF6", "space_group": "Imma", "property": "Bader charges", "method": {"name": "r²SCAN, with Bader's analysis of the density", "program": "our DFT code", "known_error": "In our tests on over 100 crystals, our DFT code's and VASP's mean charges of an element differed by 0.01 e in the median, and by about 0.3 e at most, in perchlorates, where our DFT code's match a calculation with all the electrons."}, "notes": ["Sites are numbered by element in the order of the structure's list, and are given only where an element's atoms differ by 0.05 e or more.", "A Bader charge is not an oxidation state: in a salt it's usually smaller, and in an alloy it also counts how the atoms share the space.", "Our own script averages the atoms' charges, and gives any maximum of the density on a bond between two like atoms of a non-metal or metalloid to those atoms.", "The remaining notes are on the crystal's structure and ground state.", "r²SCAN can choose the wrong magnetic order, or give one to a crystal that really has none."], "caution": "The crystal's structure or ground state is in some doubt; see the notes after the results.", "structure": {"cell": {"a": 7.123, "b": 7.625, "c": 10.198}, "sites": [["K", "4e", 0, 0.25, 0.6542], ["Cd", "4c", 0.25, 0.25, 0.25], ["Pd", "4a", 0, 0, 0], ["F", "4e", 0, 0.25, 0.0954], ["F", "4e", 0, 0.25, 0.3696], ["F", "16j", 0.1929, 0.0364, 0.8668]], "relaxed_in": "r²SCAN", "starting_structure": "a calculated one from the Alexandria database"}, "values": {"mean_charges_e": {"K": 0.92, "Cd": 1.52, "Pd": 1.6, "F": -0.67}, "charges_of_unlike_sites_e": {"F1": -0.68, "F2": -0.75, "F3": -0.65}, "mean_basin_volumes_Å3": {"K": 20.8, "Cd": 14.4, "Pd": 12.7, "F": 14.8}}, "ground_state": {"method": "r²SCAN", "program": "our DFT code", "energy_above_hull_meV_per_atom": 53, "magnetic_order": "antiferromagnetic"}, "notes_on_the_results": {"notes": ["The remaining notes are on the crystal's structure and ground state.", "Without a U, the gap in r²SCAN of a compound with moments on an open d shell can be several times too narrow."]}, "run_times": {"this_property": ["Our DFT code, r²SCAN single point with Bader charges (36 atoms, 72 k-points, spin-polarised): 1.7 min on 16 vCPUs (Intel Xeon)."]}}